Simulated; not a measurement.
{"formula": "Nb5Pd", "space_group": "Cmmm", "property": "electric field gradients and quadrupole couplings", "method": {"name": "r²SCAN", "program": "our DFT code", "known_error": "In our tests on 74 crystals, 83 quadrupole couplings of various elements lay typically 10% from the measured ones, and within 25% four times in five, though small ones can be far off."}, "notes": ["The gradients are for atoms at rest. Vzz is the tensor's principal value of largest size. A coupling is the size of eQVzz/h, for the isotope's tabulated quadrupole moment Q (Stone, IAEA, INDC(NDS)-0833, 2021). A site's number counts its element's sites in the structure's order.", "The gradient at Pd is what is left of large parts that cancel. In our repeats of gradients over 0.3 × 10²¹ V/m² that passed our other checks, our DFT code's and VASP's sizes differed by over a quarter at 3 of 36 sites of Pd and 12 of 55 of Pt."], "caution": "Some of these results are doubtful; see the notes after them.", "values": {"sites": {"Nb1": {"Vzz_1e21_V_per_m2": -2.1, "asymmetry": 0.02, "Vzz_axis": "along c", "isotope": "93Nb", "quadrupole_coupling_size_MHz": 16.3, "highest_NQR_line_MHz": 2.71}, "Nb2": {"Vzz_1e21_V_per_m2": 1.59, "asymmetry": 0.24, "Vzz_axis": "along b", "isotope": "93Nb", "quadrupole_coupling_size_MHz": 12.3, "highest_NQR_line_MHz": 2.04}, "Nb3": {"Vzz_1e21_V_per_m2": 5.09, "asymmetry": 0.97, "Vzz_axis": "along b", "isotope": "93Nb", "quadrupole_coupling_size_MHz": 39.4, "highest_NQR_line_MHz": 6.04}, "Pd": {"Vzz_1e21_V_per_m2": 8.54, "asymmetry": 0.46, "isotope": "105Pd", "quadrupole_coupling_size_MHz": 136, "highest_NQR_line_MHz": 39.4}}}, "structure": {"cell": {"a": 4.658, "b": 13.516, "c": 3.319}, "sites": [["Nb", "2a", 0, 0, 0], ["Nb", "4i", 0, 0.3313, 0], ["Nb", "4j", 0, 0.1631, 0.5], ["Pd", "2c", 0.5, 0, 0.5]], "relaxed_in": "r²SCAN", "starting_structure": "a calculated one from the Alexandria database"}, "ground_state": {"method": "r²SCAN", "program": "our DFT code", "energy_above_hull_meV_per_atom": 35, "magnetic_order": "none"}, "notes_on_the_results": {"notes": ["By Löwdin's projections, Nb1's d orbitals hold 4.26 electrons, and dxy + dx²−y² − (dxz + dyz)/2 − dz² is −0.04, with z along the axis of Vzz; Nb2's d orbitals hold 4.27 electrons, and dxy + dx²−y² − (dxz + dyz)/2 − dz² is +0.13, with z along the axis of Vzz; Nb3's d orbitals hold 4.43 electrons, and dxy + dx²−y² − (dxz + dyz)/2 − dz² is −0.03, with z along the axis of Vzz. These counts move charge from anions to cations, so they compare only between sites with like neighbours, and to about 0.03 electron. A positive imbalance makes Vzz more positive, but uneven p orbitals, which aren't counted, often outweigh it.", "At Pd, a coarser mesh of k-points may change the gradient by up to a quarter, or by 0.04 × 10²¹ V/m² where it is small.", "Where the asymmetry is near 1, Vzz's sign and axis say little."]}, "run_times": {"this_property": ["Our DFT code, r²SCAN single point with electric field gradients (6 atoms, 3,900 k-points): 12 s on 16 vCPUs (AMD EPYC).", "Our DFT code, r²SCAN single point with electric field gradients (6 atoms, 1,800 k-points): 23 s on 4 vCPUs (AMD EPYC).", "Our DFT code, r²SCAN single point (6 atoms, 864 k-points): 15 s on 4 vCPUs (AMD EPYC).", "Together these used 5.7 vCPU-minutes."]}}